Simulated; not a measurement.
{"film": "amorphous In–Zn oxide (In:Zn = 2:1)", "defect": "one or two trapped holes", "series": "Trapped holes in amorphous In–Zn oxide (In:Zn = 2:1), from site to site", "method": "Plane-wave PAW DFT in our DFT code, at the one k-point (¼, ¼, ¼) and at the film's own fixed lattice. r²SCAN found the structures, with the middle of a smooth cutoff at 330 eV in the searches and then at 540 eV. HSE06, DD-PBE0 and HISS are single points at those structures, at 510 eV. DD-PBE0 has 1/ε∞ = 0.246 of exact exchange, by the film's calculated ε∞, and HISS is a double range-separated hybrid. An even number of electrons was relaxed without spin, and then tested for a lower magnetic state in r²SCAN, but not in the hybrids. \"HSE06, relaxed\" is no single point, but has each structure converged again in HSE06. At each charge DFT relaxed starting structures about the site. Where a first round of those gave a form of the wanted sort, with an even number of electrons, a learned potential proposed more. The lowest form of that sort was taken, which needn't be the lowest in the cell. Where hops were searched, it then settled, step by step, into any lower minimum that it reaches with its charge kept, either over less than 0.2 eV or, if that minimum is no hop away, by a way no higher than its lowest hop. The film wasn't annealed about it. No atom comes or goes, and charge 0 is the perfect film. At +2 two O are bonded, as a peroxide. The first starts lay within about 3.5 Å of the chosen O, and were followed wherever they relaxed to. At +1 one hole is trapped, within 4.2 Å of the chosen O, and may lie on other atoms. A single hole counts as trapped if two atoms have at least 0.45 of its spin in r²SCAN, by Hirshfeld's moments. r²SCAN tends to spread a hole, and to distort the film too little about it. It may find none where a hybrid would, and the hybrids' single points may bind one too weakly. That, or a missed form, would make the correlation energy U too low. So a hole was also relaxed in HSE06 directly, with the metals pushed back from one O near the defect, and the spin set there. It began from r²SCAN's lowest minimum, or from the form with no hole, and r²SCAN's starts may include its result. In \"HSE06, relaxed\", levels and comparisons between sites take the lower of the two forms, unless that hole went over 4.2 Å away. Where it's over 0.1 eV the lower, those comparisons leave out the other methods' values that involve this charge, as a film's means always do. They leave out those values in every method where HSE06's hole didn't stay at the defect, and r²SCAN's lies over 0.2 eV above one that spread or went elsewhere. A formation energy has the Fermi level at the same method's conduction edge and has Kumagai and Oba's correction for a charge's images. A level (q/q′) is the Fermi level at which those charges' lowest forms tie. Unless they say otherwise, levels are counted from the same method's conduction edge in the perfect cell, with its atoms at rest, so a positive one is in the band. The valence edge is that cell's highest filled level, and a level under it means that the holes would rather be in the band. Two charges' forms may lie at different places, and what is calculated from both then includes the energy of that move. The edges are from a 2×2×2 mesh through Γ. Electrons that spread over more than a quarter of the atoms are the band's, and give no value. Atoms' charges and spins, lengths and harmonic wavenumbers are r²SCAN's, the last with all but the defect's own atoms held. A free energy adds the ideal gases, those atoms' modes and an O₂'s spin states, less the chosen O's three modes for each O of the film that those atoms include or replace, and no other change in the film's vibrations or edges. To see whether the glass itself had relaxed, each of r²SCAN's forms was undone and relaxed, which can miss a gain. A form one hop away wasn't, and may include one. It's the end of a hop that was recorded, and others may end lower. In, Ga and Zn count as bonded to O, F or N within 2.65, 2.35 and 2.5 Å, and to Cl within 0.35 more. Two anions are bonded within 2.1 Å, or 2.3 with Cl. A metal's count of O leaves out an added O₂. Its bond to O is broken or made if it passes that length by 0.15 Å on both sides. Coordinates are in Å from the middle of the defect's anions, or from the O that has most of a lone hole, as are a form's distances to the chosen site and to other forms. The film's change leaves out any atom that is added or taken out, with its bonds.", "film's_making": "The film is modelled by 8 cubic, periodic and stoichiometric cells of 168 atoms, with no surface and no hydrogen of their own. A learned potential cooled each from a melt, at 30 K/ps from 1,900 to 700 K, at no pressure. Most compositions were cooled more slowly, but those like this one then tend to crystallise. r²SCAN relaxed the cells to zero pressure, though a cube keeps a shear stress of about 1 GPa, and aged them: it put a vacancy (neutral, and +2) or a proton at each O, or a hydride beside each metal atom, relaxed, undid that and relaxed again, and kept any form that was over 0.04 eV lower with no O–O or metal–metal bond. A wider search can still find lower ones. A sputtered or ALD film isn't made so, and its structure may differ.", "known_errors": "At 30 sites of ten such defects in three compositions, r²SCAN's search was repeated with up to twice the starts and other random shakes. Of their 55 forms, 51 kept their energy within 0.05 eV. The other four differed by 0.3 to 0.5 eV (20 to 35% of r²SCAN's mean gap), two each way, so a search can miss a lower form. In cells four times as large, relaxed again in r²SCAN at the lower cutoff and with no new search, 55 formation energies moved by 0.13 eV, and 39 levels by 0.12 (root mean squares; both about 9% of that gap). Those of charged added O, of two holes and of two trapped electrons moved by up to 0.5. One lone hole spread further there. At the same structures, 16 r²SCAN levels differed in VASP by 0.04 eV, and 47 formation energies by 0.08 (root mean squares; 3 and 6% of that gap). From each method's conduction edge, 27 two-electron levels of added O, and of N, F or Cl in an O's place, lay on average 0.60 eV higher in r²SCAN than in the RPA with G₀W₀'s edge, and 0.42 higher in HSE06 (20 and 14% of G₀W₀'s gap). DD-PBE0's and HISS's differed from the RPA's by 2 and 4% of it (root mean squares).", "lab_check": "No energy or level of this defect in an amorphous film was compared with a measurement, so those and their trends with composition are unchecked. We found no sound measured energy of a peroxide of In, Ga or Zn. In crystals, the enthalpies of making Li₂O₂, SrO₂ and BaO₂ from their metals' oxides and O₂ were compared with measured ones, at 298 K and with r²SCAN's harmonic modes. HSE06's were too high by 0.29 eV for each added O (a root mean square; 49% of their size), which misses our bar of 0.2 eV, DD-PBE0's by 49%, HISS's by 41% and r²SCAN's by 27%. HSE06's changes between metals were off by 17% of the measured changes, within our bar of 50%. In crystalline β-Ga₂O₃ a spin resonance is put down to a hole that traps itself on one O, though that is disputed. r²SCAN's search found none there, which is a miss. HSE06's direct relaxation was added after that, and so doesn't count, but traps one, with its level 0.14 eV (3% of the gap) over the valence edge. HSE06's gap of amorphous InGaZnO₄ is 21% under measured ones, and DD-PBE0's and HISS's are 8 to 9% over.", "cell": {"atoms": "In48 Zn24 O96", "side_Å": 13.0, "film's_density_g/cm³": 6.48}, "site": "cell 2, site 157, an O that was chosen for having the largest share of its cell's highest filled level in r²SCAN", "that_O_in_the_perfect_film": {"its_metals_(and_how_many_O_each_has)": "Zn at 1.98 Å (4 O), Zn at 1.98 Å (5 O), In at 2.09 Å (5 O), In at 2.21 Å (6 O)", "Bader_charge_e": -1.28, "electron's_potential_energy_over_the_mean_at_O_eV": 0.28, "atoms_within_3.5_Å_of_it_xyz": "O 0.00 0.00 0.00; Zn -1.90 0.48 0.23; Zn 1.33 -0.33 -1.43; In 0.65 -1.01 1.70; In 0.72 2.05 0.40; O -1.25 1.91 1.49; O 2.41 1.21 -0.71; O 1.33 1.11 2.19; O -2.34 -1.09 1.17; O 1.71 -2.18 -0.90; O -0.12 -0.43 -2.88; O -0.36 2.98 -1.21; O -2.67 1.25 -1.37; O 2.75 -1.17 1.52; In -1.12 1.44 -2.87"}, "cell's_gap_eV": {"r²SCAN": 0.71, "HSE06": 1.81, "DD-PBE0": 2.46, "HISS": 2.69, "HSE06, relaxed": 1.94}, "calculated_static_permittivity_in_the_correction": 14.2, "charges": [{"charge": "+2", "starting_structures": "46, of which 4 shared their charge with a band, or had no bond to hold it", "it_is": "a peroxide ion", "bonds": ["O–O at 1.494 Å"], "its_anions": [{"atom": "O", "its_metals_(and_how_many_O_each_has)": "In at 2.18 Å (5 O), In at 2.30 Å (6 O), In at 2.48 Å (6 O)", "Bader_charge_e": -0.73}, {"atom": "O", "its_metals_(and_how_many_O_each_has)": "In at 2.25 Å (5 O), In at 2.29 Å (5 O)", "Bader_charge_e": -0.7}], "from_the_chosen_site_Å": 2.79, "film's_change": {"furthest_move": "O by 0.98 Å", "move_over_0.5_Å": "1 O and 1 In", "bonds_broken": "2 In–O", "bonds_made": "1 In–O"}, "atoms_within_3.5_Å_xyz": "O -0.26 0.68 0.16; O 0.26 -0.68 -0.16; In -1.87 -1.48 -0.45; In 1.38 2.05 0.58; In 1.72 -1.45 1.38; Zn 1.98 0.20 -1.80; O -2.07 -0.74 1.52; In -1.14 1.85 -1.62; O 1.51 0.56 2.21; O -1.91 -0.14 -2.03; O 0.53 1.02 -2.76; In -2.23 1.38 1.48; O 2.93 1.02 -0.42; O 0.63 3.07 -1.10", "its_own_atoms'_wavenumbers_cm⁻¹": [827, 491, 407, 365, 274, 217], "formation_energy_eV": {"r²SCAN": 2.09, "HSE06": 2.41, "DD-PBE0": 2.98, "HISS": 3.4}, "of_which_the_images'_correction_in_r²SCAN_eV": 0.38}, {"charge": "+1", "starting_structures": "11, of which 10 spread the hole over many atoms", "no_form_in_r²SCAN": "Its form didn't keep its charge in place at the full cutoff.", "the_hole_as_it_relaxed_in_HSE06_directly,_with_that_method's_lengths_and_spins": {"atoms_with_at_least_0.1_of_the_hole's_spin": [{"atom": "O", "its_metals_(and_how_many_O_each_has)": "Zn at 1.92 Å (5 O), Zn at 2.04 Å (4 O), In at 2.12 Å (5 O), In at 2.27 Å (6 O)", "spin": 0.23}, {"atom": "O", "its_metals_(and_how_many_O_each_has)": "Zn at 1.96 Å (5 O), Zn at 1.97 Å (4 O), Zn at 2.00 Å (5 O), In at 2.03 Å (5 O)", "spin": 0.19, "from_the_first_Å": 3.88}, {"atom": "Zn", "spin": 0.14, "from_the_first_Å": 1.92}, {"atom": "O", "its_metals_(and_how_many_O_each_has)": "Zn at 1.98 Å (5 O), Zn at 1.99 Å (4 O), In at 2.17 Å (6 O), In at 2.19 Å (6 O)", "spin": 0.1, "from_the_first_Å": 2.72}], "from_the_chosen_site_Å": 0.06, "from_the_other_charges'_forms_Å": {"+2": 2.8}, "film's_change": {"furthest_move": "O by 0.12 Å"}, "formation_energy_eV": {"HSE06, relaxed": 1.76}}}], "levels_from_the_conduction_edge_eV": {"(+2/0)": {"r²SCAN": -1.05, "HSE06": -1.2, "DD-PBE0": -1.49, "HISS": -1.7}, "(+1/0)": {"HSE06, relaxed": -1.76}}, "those_levels_over_the_valence_edge_eV": {"(+2/0)": {"r²SCAN": -0.33, "HSE06": 0.61, "DD-PBE0": 0.97, "HISS": 0.99}, "(+1/0)": {"HSE06, relaxed": 0.19}}, "notes": ["At charge +2, relaxing in HSE06 led to another structure, with a move of 0.8 Å, so that has no value.", "In r²SCAN the level (+2/0) is under the valence edge, so that charge's holes would rather be in the band.", "HSE06's relaxation of the perfect film moved an atom by 0.8 Å, so its formation energies may include a change of the film's own."], "note_on_the_runs": "A run of rough relaxations has up to four, with the time of all and the steps of the longest.", "run_times": ["rough r²SCAN relaxations of a search, in our DFT code, 26 runs (168 atoms): 47 to 1,980 s each on 4 vCPUs (AMD EPYC, Intel Xeon).", "relaxations with a learned potential, and not DFT (168 atoms): 10 s on one shared H100.", "r²SCAN relaxation and single point, in our DFT code, 3 runs (168 atoms): 164 to 2,492 s each on 8 vCPUs (AMD EPYC, Intel Xeon).", "single points in HSE06, DD-PBE0, HISS, with the search for lower states, in our DFT code, 2 runs (168 atoms): 40 to 236 s each on one H100.", "HSE06 relaxation and single point, in our DFT code, 3 runs (168 atoms): 28 to 72 s each on one H100.", "r²SCAN force constants by finite differences, in our DFT code, 2 runs (168 atoms): 212 to 773 s each on 8 vCPUs (AMD EPYC, Intel Xeon).", "single points in HSE06, DD-PBE0, HISS, with the search for lower states, in our DFT code (168 atoms): 50 s on one H200.", "HSE06 relaxation and single point, in our DFT code (168 atoms): 26 s on one H200.", "single points in r²SCAN, HSE06, DD-PBE0, HISS, with the search for lower states, in our DFT code (168 atoms): 145 s on one H200.", "single points in HSE06, with the search for lower states, in our DFT code (168 atoms): 40 s on one H200."]}